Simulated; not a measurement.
{"formula": "CaLa4Mg5", "space_group": "P4/mmm", "property": "magnetic ground state among collinear orders", "method": {"name": "r²SCAN", "program": "dft", "known_error": "On metals with no moment on V to Ni or in an f shell in our tests, it told rightly whether a magnet has a net moment or is an antiferromagnet in 4 of 7, gave moments to 7 of 18 that have no magnetic order, and made weak magnets' moments several times too large. Its competing phases and elements may have used any of our builds. Put on one zero, their energies agreed within 0.13 meV per atom in nine of ten, but about one magnetic run in fifty ended in another state."}, "notes": ["The moments are spins alone, and a site's is that within a sphere whose radius is about 0.4 of its atom's shortest bond.", "A label such as La1 counts that element's sites, in the structure's order.", "The polarisation is averaged over about 0.1 eV."], "caution": "Some of these results are doubtful; see the notes after them.", "values": {"magnetic_order": "ferrimagnetic", "kind_of_order_is_decided_in_this_method": false, "net_moment_μB_per_formula_unit": 0.13, "magnetisation_T": 0.005, "site_moments_μB": {"La1": 0.1, "La2": -0.08}, "spin_polarisation_at_fermi_level_percent": 15, "list_of_orders": [{"order": "weak moments", "energy_meV_per_magnetic_atom": 0}, {"order": "no moments", "energy_meV_per_magnetic_atom": 1.3}]}, "structure": {"cell": {"a": 3.989, "c": 19.844}, "sites": [["Ca", "1a", 0, 0, 0], ["La", "2g", 0, 0, 0.2008], ["La", "2g", 0, 0, 0.3987], ["Mg", "1d", 0.5, 0.5, 0.5], ["Mg", "2h", 0.5, 0.5, 0.0998], ["Mg", "2h", 0.5, 0.5, 0.2996]], "relaxed_in": "r²SCAN", "starting_structure": "a calculated one from the Alexandria database"}, "ground_state": {"method": "r²SCAN", "program": "dft", "energy_above_hull_meV_per_atom": 7}, "notes_on_the_results": {"notes": ["By their coarse meshes of k-points, the list's energies can be several meV off.", "The magnetic order is undecided, since the lowest states are too close to rank with confidence. The values are for one of them. Spins are opposed in all of the La1–La2 pairs at 3.93 Å and in none of the La1–La1 pairs at 3.99 Å. DFT often gives a metal weak moments that the real one lacks, so this one's may not be real.", "No state is clearly lower than this one, of those found from eight collinear starts. The list's distances and energies, per La, are from rougher runs with fewer k-points, on the structure relaxed from parallel spins. With the full k-points, and relaxed only where that promised a gain, the best other state whose large spins aren't parallel, which has no moments, lies 1.6 meV per La higher. One rougher run, whose opposed spins are slight within the atomic spheres, ended 2.1 meV per La below parallel spins, and isn't counted among the other states."]}}